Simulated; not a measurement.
{"formula": "Eu2In", "space_group": "Pnma", "property": "surface energy and work function", "of": {"face": "(0 0 1)", "termination": "Eu, with In at 1.09 Å beneath it as cut"}, "method": {"name": "r²SCAN on a slab", "program": "dft", "known_error": "In our r²SCAN tests on four faces of Fe and Ni, work functions were 0.25 to 1.0 eV too low, and Fe's mean surface energy matched measurement; other magnets' are untested."}, "notes": ["The slab was started in the crystal's magnetic order, and no other was tried at the face.", "The surface stress is rough: in our test on one face of a metal, it went from 0.8 to 1.9 N/m with the mesh and the thickness.", "The moments are sizes, for each element's outermost atoms, however deep those lie. Each is within a sphere whose radius is about 0.4 of its atom's shortest bond, so a change in that bond at the face changes the value by that alone.", "The cut breaks 20.1 Eu–Eu (3.73 to 3.96 Å) and 15.1 Eu–In (3.31 to 3.84 Å) bonds per nm², for the two new faces together.", "The slab is bare and stoichiometric. A learned potential (PET-OMat) chose its cut and starting positions, from which r²SCAN relaxed it. A reconstruction may have been missed, and no other thickness was tried.", "The remaining notes are on the crystal's structure and ground state.", "r²SCAN puts Eu's filled 4f levels too high, which narrows the gap of a compound of divalent Eu or closes it, and its volume can be 5% too small.", "r²SCAN can choose the wrong magnetic order in a metal."], "caution": "The crystal's structure or ground state is in some doubt; see the notes after the results.", "values": {"surface_energy_J_per_m2": 0.69, "work_function_eV": 2.45, "tensile_surface_stress_averaged_over_directions_N_per_m": 0.5, "outer_atoms_move_out_from_slab_middle_A": {"Eu": 0.02}, "moment_within_spheres_of_topmost_atoms_μB": {"Eu": 7.01}, "their_moment_within_spheres_in_the_crystal_μB": {"Eu": 7.02}}, "structure": {"cell": {"a": 7.241, "b": 5.487, "c": 10.211}, "sites": [["Eu", "4c", 0.0239, 0.25, 0.2067], ["Eu", "4c", 0.1886, 0.25, 0.577], ["In", "4c", 0.2263, 0.25, 0.9004]], "relaxed_in": "r²SCAN", "starting_structure": "a measured one from the Crystallography Open Database", "slab": {"atoms": 24, "thickness_A": 20.4, "surface_cell": {"a": 5.49, "b": 7.24, "gamma": 90.0}}}, "ground_state": {"method": "r²SCAN", "program": "dft", "energy_above_hull_meV_per_atom": 0, "magnetic_order": "antiferromagnetic"}, "notes_on_the_results": {"notes": ["The remaining notes are on the crystal's structure and ground state.", "Its volume ends 5% smaller than in the measured structure from which it began, which is beyond the usual error.", "Learned potentials relaxed some other structures of this formula and put them higher, and DFT didn't calculate them, so one may still be lower."]}, "run_times": {"this_property": ["The learned potential PET-OMat, first guess at the structure, which DFT may not use (12 atoms): 13 s on 4 vCPUs (AMD EPYC).", "The learned potential PET-OMat, screening and relaxations of candidate slabs, 4 runs (at most 96 atoms): from 31 s (1 face) to 4.8 min (14 faces) on 16 vCPUs (AMD EPYC), summing to 7.6 min.", "r²SCAN relaxation in a fixed cell, 5 runs (24 atoms, spin-polarised, cell with vacuum): from 2.2 min (35 k-points, 5 steps) to 4.6 min (28 k-points, 8 steps) on 16 vCPUs (AMD EPYC), summing to 15 min.", "r²SCAN single point, 8 runs (spin-polarised): from 89 s (12 atoms, 540 k-points) to 3.6 min (24 atoms, 50 k-points, cell with vacuum) on 16 vCPUs (AMD EPYC), summing to 20 min.", "Together these used 12 vCPU-hours.", "These runs were for 5 cuts of its faces together."]}}